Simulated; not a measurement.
{"formula": "CdAs2", "space_group": "Pna2_1", "property": "orbital make-up of the electronic states", "method": {"name": "r²SCAN+rVV10, with Löwdin's projections of the states", "program": "our DFT code", "known_error": "In our tests on 61 crystals, our DFT code and VASP agreed within 0.05 eV on a centre and 1 point on a share nine times in ten, but another choice of orbitals often changes a share by 10 to 60% of itself, and typically moves a centre by 0.1 eV, or by 0.3 for an early metal's d and 0.7 for a metal's p."}, "notes": ["Our DFT code projects the states on free atoms' orbitals, made orthogonal by Löwdin's method, and our own script averages over energy, so counts and shares are approximate.", "A shell's centre is the mean energy of the middle 80% of its filled states, over all its element's atoms, and its marks are the means around their 10% and 90% points. Its count includes its share of the bonds, so a formally empty shell has one too.", "In our tests against measurement (in arXiv:1505.05245 and arXiv:2007.11150), r²SCAN put the d states of Zn and Cd 1.6 to 3.2 eV too high.", "Energies are from the valence-band top, and states are counted down to −17 eV. A shell may have gaps between its marks, so its centre is a mean and needn't be a level. Weight in a distant band can pull a mark far out, and the centre too.", "The shares of the highest filled and the lowest empty state are means over any states that are degenerate with them. Those within 0.3 eV can differ, since a flatter band nearby can outweigh that state.", "The rest of the states lies in shells that aren't named, such as most elements' outer s, or in no orbital, as between the atoms. Most metals' empty p shells aren't projected on, so their neighbours' counts and shares take in part of that weight.", "The remaining notes are on the crystal's structure and ground state.", "The gap in r²SCAN+rVV10 is typically 20 to 30% too narrow, by our tests."], "caution": "The crystal's structure or ground state is in some doubt; see the notes after the results.", "values": {"filled_shells": {"Cd 4d": {"electrons_per_atom": 10.0, "centre_eV": -8.33, "lower_mark_eV": -8.8, "upper_mark_eV": -7.9}, "As 4s": {"electrons_per_atom": 1.7, "centre_eV": -10.65, "lower_mark_eV": -13.2, "upper_mark_eV": -5.2}, "As 4p": {"electrons_per_atom": 3.7, "centre_eV": -2.72, "lower_mark_eV": -7.3, "upper_mark_eV": -0.5}}, "shares_within_0.3_eV_of_the_valence_band_top_percent": {"As 4p": 88, "Cd 4d": 2, "As 4s": 2, "the rest": 7}, "shares_within_0.3_eV_of_the_conduction_band_bottom_percent": {"As 4p": 59, "As 4s": 18, "Cd 4d": 1, "the rest": 23}, "shares_of_the_highest_filled_state_percent": {"As 4p": 91, "Cd 4d": 2, "As 4s": 1, "the rest": 6}, "shares_of_the_lowest_empty_state_percent": {"As 4p": 40, "As 4s": 25, "Cd 4d": 1, "the rest": 34}}, "structure": {"cell": {"a": 10.315, "b": 5.673, "c": 5.546}, "sites": [["Cd", "4a", 0.1514, 0.1091, 0], ["As", "4a", 0.0061, 0.7428, 0.1541], ["As", "4a", 0.1292, 0.434, 0.3407]], "relaxed_in": "r²SCAN+rVV10", "starting_structure": "a calculated one from the Alexandria database"}, "ground_state": {"method": "r²SCAN+rVV10", "program": "our DFT code", "energy_above_hull_meV_per_atom": 24, "magnetic_order": "none"}, "notes_on_the_results": {"notes": ["The remaining notes are on the crystal's structure and ground state.", "The crystal lies 24 meV per atom above another structure of this formula, one from the Materials Project in space group I4_122."]}, "run_times": {"this_property": ["Our DFT code, r²SCAN+rVV10 single point with density of states (12 atoms, 75 k-points, 600-point k-mesh for the density of states): 62 s on 16 vCPUs (AMD EPYC)."]}}